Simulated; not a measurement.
{"formula": "CdTe", "space_group": "F-43m", "property": "a dopant's or impurity's charge states, levels and formation energy", "of": {"defect": "C on Te's site"}, "series": ["Guests on Te's site in CdTe (F-43m)", "C on Te's site in different crystals"], "results": {"r²SCAN+rVV10": {"method": {"name": "r²SCAN+rVV10 supercell at one k-point, searched from several starting structures in PBEsol, corrected for its size, and set against HSE06's band edges, with the energies of the states that are stable or nearly so from a larger supercell of 128 atoms", "program": "VASP 6.6.1 for the supercells and the alignment of the band edges, and our DFT code for the host's permittivities, gap in HSE06 and competing phases, with our own scripts for the search, the relaxations and the size correction", "known_error": "As it's run here, against 16 measured levels of s and p elements on a site (12 in Si or Ge), this method was 0.09 eV off on average, or 7% of the gap (34% at worst), where guessing mid-gap is 31% off. That passed our mark. It gave no value for 2 more. The tests of the method as it's run here weren't blind: the calculation, and our rules for which values count, were refined after results on those cases had been seen, though nothing was fitted to them. Formation energies were checked only for 8 interstitial 3d metals in Si, and were 0.43 eV (16%) from measured ones on average, and mostly too low.", "formation_energies": "They are VASP's, all raised by 0.06 eV, which is our DFT code's difference from it on single points at a charge of −1, each with its own elements. That is because VASP's PAW files here are lighter."}, "values": {"host_band_gap_in_HSE06_eV": 1.57, "stable_charges": [1, 0, -1, -2], "transition_levels": [{"charges": "+1/0", "above_valence_band_eV": 0.1, "below_conduction_band_eV": 1.47}, {"charges": "0/-1", "above_valence_band_eV": 0.12, "below_conduction_band_eV": 1.46, "kind": "probably a shallow acceptor"}, {"charges": "-1/-2", "above_valence_band_eV": 0.88, "below_conduction_band_eV": 0.7}], "formation_energy_with_fermi_level_at_valence_band_top_eV": {"+2": 5.4, "+1": 5.23, "0": 5.33, "-1": 5.45, "-2": 6.33}, "formation_energy_with_fermi_level_in_mid_gap_eV": 4.66, "growth_for_these_energies": {"favours_the_defect": "most", "chemical_potentials_from_elements_at_0_K_eV": {"C": 0.0, "Te": -1.03}, "in_equilibrium_with": ["elemental C", "elemental Cd"]}, "unpaired_electrons": {"+1": 1, "0": 2, "-1": 1, "-2": 0}, "capture_of_a_carrier": {"charge_before": -2, "captures": "hole", "zero_phonon_line_eV": 0.88, "relaxation_energy_eV": null, "mean_phonon_energy_meV": null, "huang_rhys_factor": null, "classical_barrier_to_nonradiative_capture_eV": null, "emission_peak_if_radiative_eV": null, "emission_width_at_300_K_eV": null}}, "bader_charges": {"method": "Bader's partition of r²SCAN+rVV10's density in our DFT code, on VASP's structures and spins, in units of e. They are usually much smaller than formal charges.", "by_the_cell's_charge": {"+1": {"guest": -1.0, "atom_that_it_replaces": -0.61, "nearest_neighbours": [{"element": "Cd", "count": 3, "mean_charge": 0.7, "in_the_perfect_crystal": 0.61}, {"element": "Te", "count": 1, "mean_charge": -0.06, "in_the_perfect_crystal": -0.61}]}, "0": {"guest": -1.02, "atom_that_it_replaces": -0.61, "nearest_neighbours": [{"element": "Cd", "count": 4, "mean_charge": 0.68, "in_the_perfect_crystal": 0.61}]}, "−1": {"guest": -1.05, "atom_that_it_replaces": -0.61, "nearest_neighbours": [{"element": "Cd", "count": 4, "mean_charge": 0.67, "in_the_perfect_crystal": 0.61}]}, "−2": {"guest": -1.16, "atom_that_it_replaces": -0.61, "nearest_neighbours": [{"element": "Cd", "count": 4, "mean_charge": 0.64, "in_the_perfect_crystal": 0.61}]}}}, "second_code": {"method": "Our DFT code repeated the stable states in r²SCAN+rVV10 as single points on VASP's structures and spins, with its own PAW files and its own energies of the elements. It then searched each for a lower electronic state, with the spin free and the atoms held. The structures, the band edges, any change in a larger supercell and any hydrogen-like estimate are taken from the first calculation, so those aren't checked.", "levels_above_valence_band": {"(+1/0)": {"VASP_eV": 0.1, "dft_eV": 0.14, "difference_as_percent_of_the_gap": 2.8}, "(0/−1)": {"VASP_eV": 0.12, "dft_eV": 0.12, "difference_as_percent_of_the_gap": 0.3}, "(−1/−2)": {"VASP_eV": 0.88, "dft_eV": 0.85, "difference_as_percent_of_the_gap": -1.8}}, "formation_energy_from_the_elements_in_mid_gap": {"VASP_eV": 5.63, "dft_eV": 5.69, "difference_as_percent": 1.0}, "search_by_charge": {"+1": "It found no state more than 0.05 eV lower.", "0": "It found no state more than 0.05 eV lower.", "−1": "It found no state more than 0.05 eV lower.", "−2": "It found no state more than 0.05 eV lower."}}, "g0w0": {"method": "Our DFT code ran G₀W₀ from r²SCAN, without spin–orbit coupling, on the host's own cell, with a k-mesh of 4×4×4, and on the defect's closed shells, with the supercell's 54 sites and one k-point. A closed shell's quasiparticle gives the level with the atoms held, and our own code corrects that for the cell's size, taking its charge as a point. VASP's energy of the relaxation that follows is added where an electron leaves, and subtracted where one arrives. A level that takes several electrons at once is the mean of its steps. These levels weren't converged in the cell's size or checked against measurements, and a d or f level can depend strongly on the functional from which G₀W₀ starts.", "host's_gap_eV": 1.75, "levels": {"(−1/−2)": {"r²SCAN+rVV10's_level_as_percent_of_HSE06's_gap": 56, "G₀W₀'s_level_above_its_valence_band_eV": 0.91, "as_percent_of_its_gap": 52, "steps": [{"from_charge": -2, "to_charge": -1, "G₀W₀'s_level_with_the_atoms_held_eV": 0.77, "r²SCAN+rVV10's_relaxation_energy_eV": 0.16, "change_in_a_larger_supercell_eV": -0.02, "doubt": "With the atoms held in the first supercell, the carrier may be mixed with its band, so this relaxation energy isn't settled, and the level is less sure."}]}}}}, "HSE06": {"method": {"name": "HSE06 supercell at one k-point, with the atoms relaxed from where r²SCAN+rVV10 left them after a search in PBEsol, and also from where the other hybrid did, and corrected for its size, with r²SCAN+rVV10's changes of energy in a larger supercell of 128 atoms", "program": "Our DFT code, after the semilocal runs in VASP 6.6.1, with our own scripts for the search, the relaxations and the size correction", "known_error": "As it's run here, against 18 measured levels of s and p elements on a site (13 in Si or Ge), this method was 0.08 eV off on average, or 9% of the gap (36% at worst), and mostly too high, where guessing mid-gap is 32% off. That passed our mark. The tests of the method as it's run here weren't blind: the calculation, and our rules for which values count, were refined after results on those cases had been seen, though nothing was fitted to them."}, "values": {"host_band_gap_eV": 1.58, "stable_charges": [1, -1, -2], "further_charges_may_be_stable": true, "transition_levels": [{"charges": "+1/-1", "above_valence_band_eV": 0.26, "below_conduction_band_eV": 1.31}, {"charges": "-1/-2", "above_valence_band_eV": 0.8, "below_conduction_band_eV": 0.77}], "capture_of_a_carrier": {"charge_before": -2, "captures": "hole", "zero_phonon_line_eV": 0.8, "relaxation_energy_eV": 0.25, "mean_phonon_energy_meV": null, "huang_rhys_factor": null, "classical_barrier_to_nonradiative_capture_eV": 0.3, "emission_peak_if_radiative_eV": 0.55, "emission_width_at_300_K_eV": null}}, "second_code": {"method": "For a random sample, VASP repeated this study in HSE06 with its own PAW files, from the same structures of r²SCAN's, which it relaxed. It shares the host's gap, the step from the supercell's k-point to the valence-band top, the permittivity and r²SCAN's changes in a larger supercell. It tried only the spins that r²SCAN had, and made no search for a lower state.", "levels_above_valence_band": {"(+1/−1)": {"dft_eV": 0.27, "VASP_eV": 0.28, "difference_as_percent_of_the_gap": 1.1}, "(−1/−2)": {"dft_eV": 0.8, "VASP_eV": 0.85, "difference_as_percent_of_the_gap": 2.9}}, "formation_energy_from_the_elements_in_mid_gap": {"dft_eV": 6.04, "VASP_eV": 6.07, "difference_as_percent": 0.5}}}, "DD-RSH-CAM": {"method": {"name": "DD-RSH-CAM supercell at one k-point, with the atoms relaxed from where r²SCAN+rVV10 left them after a search in PBEsol, and also from where the other hybrid did, and corrected for its size, with r²SCAN+rVV10's changes of energy in a larger supercell of 128 atoms", "program": "Our DFT code, after the semilocal runs in VASP 6.6.1, with our own scripts for the search, the relaxations and the size correction", "known_error": "As it's run here, against 16 measured levels of s and p elements on a site (13 in Si or Ge), this method was 0.10 eV off on average, or 10% of the gap (42% at worst), and mostly too high, where guessing mid-gap is 31% off. That passed our mark. It gave no value for 2 more. The tests of the method as it's run here weren't blind: the calculation, and our rules for which values count, were refined after results on those cases had been seen, though nothing was fitted to them."}, "values": {"host_band_gap_eV": 1.96, "stable_charges": [2, 1, 0, -1, -2], "transition_levels": [{"charges": "+2/+1", "above_valence_band_eV": 0.03, "below_conduction_band_eV": 1.93}, {"charges": "+1/0", "above_valence_band_eV": 0.32, "below_conduction_band_eV": 1.64}, {"charges": "0/-1", "above_valence_band_eV": 0.52, "below_conduction_band_eV": 1.44}, {"charges": "-1/-2", "above_valence_band_eV": 1.09, "below_conduction_band_eV": 0.87}], "capture_of_a_carrier": {"charge_before": -2, "captures": "hole", "zero_phonon_line_eV": 1.09, "relaxation_energy_eV": 0.3, "mean_phonon_energy_meV": null, "huang_rhys_factor": null, "classical_barrier_to_nonradiative_capture_eV": 0.51, "emission_peak_if_radiative_eV": 0.79, "emission_width_at_300_K_eV": null}}, "second_code": {"method": "For a random sample, VASP repeated this study in DD-RSH-CAM with its own PAW files, from the same structures of r²SCAN's, with the atoms held. It shares the host's gap before the atoms relax, the step from the supercell's k-point to the valence-band top, the permittivity and r²SCAN's changes in a larger supercell. It tried only the spins that r²SCAN had, and made no search for a lower state.", "no_value": "Its levels aren't settled, since not every run finished soundly."}}}, "agreement": "The functionals r²SCAN+rVV10, HSE06 and DD-RSH-CAM agree that this defect can turn positive (a donor level) or negative (an acceptor level), but not on its charges: in r²SCAN+rVV10 it is stable at a charge of +1, 0, −1 and −2; in HSE06 at +1, −1 and −2; in DD-RSH-CAM at +2, +1, 0, −1 and −2. A level counts here however deep it is, and needn't dope the crystal. Further charges may be stable in HSE06. Of the levels that can be compared, (0/−1) differs most: r²SCAN+rVV10 and DD-RSH-CAM put it 8% and 27% of the way up their gaps, and differ by 19% of the gap. These results aren't independent: the hybrids start from r²SCAN+rVV10's structures and spins, or from each other's, and try no other charge, and r²SCAN+rVV10 takes HSE06's band edges.", "formation_energy_from_the_elements_in_mid_gap": {"about": "The guest comes from its element at 0 K, and any atom that it replaces returns to its own, so no compound limits their chemical potentials. The Fermi level is in the middle of HSE06's gap, and each method has its own lowest charge there. The elements have r²SCAN's structures and magnetic orders in each method, but for weak moments and moves worth under 0.05 eV, and any change that r²SCAN found in a larger supercell is added in each. Unless it's noted otherwise, the r²SCAN and rev-vdW-DF2 values are VASP's, shifted by our DFT code's difference from it on single points in r²SCAN. The HSE06 value comes from the same code and supercells as its levels, with no dispersion forces. The rev-vdW-DF2 value comes from single points in VASP on r²SCAN's structures and spins, at each charge within 0.5 eV of the lowest in r²SCAN. HSE06's and rev-vdW-DF2's formation energies haven't been checked against measurements.", "r²SCAN+rVV10": {"program": "VASP, shifted towards our DFT code", "charge": -1, "energy_eV": 5.69}, "HSE06": {"program": "our DFT code", "charge": -1, "energy_eV": 6.04, "by_charge_with_fermi_level_at_valence_band_top_eV": {"+1": 6.3, "−1": 6.83, "−2": 7.63}}, "rev-vdW-DF2": {"program": "VASP, shifted towards our DFT code", "charge": -1, "energy_eV": 5.13}, "agreement": {"on_the_sign": "they agree", "spread_eV": 0.91, "spread_as_percent_of_the_mean_size": 16}}, "explaining_quantities": {"about": "These are for the first supercell, and the charges that came out stable, except those whose energy is only an estimate. Each functional relaxes from the last one's structure, and stops once it's predicted to gain under 8 meV more (16 in r²SCAN, after its first step), so distances may be a few hundredths of an Å off its own minimum, or still the last one's. One k-point can split bonds that should be equal, by as much as 6% for a soft centre in a narrow gap, and so a splitting of that size doesn't show a real distortion. A guest's move off its site may be false too. Orbitals are Kohn–Sham ones at the supercell's one k-point, which misses the band edges, and count from that functional's own valence-band top with no correction for the cell's charge, so they aren't transition levels. The nearest atoms needn't all be bonded.", "host_band_edges_on_r²SCAN+rVV10's_structure_with_the_mean_potentials_aligned": {"r²SCAN+rVV10": {"valence_band_top_eV": 0.0, "conduction_band_bottom_eV": 1.18}, "HSE06": {"valence_band_top_eV": -0.25, "conduction_band_bottom_eV": 1.32}}, "host_static_permittivity_in_r²SCAN_principal_values": [10.4, 10.4, 10.4], "r²SCAN+rVV10": {"moments_and_shares": "within VASP's atomic spheres", "nearest_atoms_of_the_replaced_atom_Å": {"Cd": [2.81, 2.82, 2.83, 2.83]}, "by_charge": {"+1": {"nearest_atoms_Å": {"Te": [2.17], "Cd": [2.24, 2.25, 2.37]}, "guest_off_its_site_Å": 1.38, "largest_move_of_a_host_atom_Å": 1.22, "the_cell's_moment_μB": 1, "moment_on_the_guest_μB": 0.25, "highest_filled_orbital": {"eV": -0.07, "percent_on_the_guest": 12}, "lowest_empty_orbital": {"eV": 0.6, "percent_on_the_guest": 25}}, "0": {"nearest_atoms_Å": {"Cd": [2.21, 2.23, 2.24, 2.25]}, "guest_off_its_site_Å": 0.03, "largest_move_of_a_host_atom_Å": 0.63, "the_cell's_moment_μB": 2, "moment_on_the_guest_μB": 0.37, "highest_filled_orbital": {"eV": -0.04, "percent_on_the_guest": 3}, "lowest_empty_orbital": {"eV": 0.08, "percent_on_the_guest": 8}}, "-1": {"nearest_atoms_Å": {"Cd": [2.21, 2.21, 2.28, 2.28]}, "guest_off_its_site_Å": 0.11, "largest_move_of_a_host_atom_Å": 0.66, "the_cell's_moment_μB": 1, "moment_on_the_guest_μB": 0.29, "highest_filled_orbital": {"eV": -0.02, "percent_on_the_guest": 4}, "lowest_empty_orbital": {"eV": 0.57, "percent_on_the_guest": 27}}, "-2": {"no_atom_moved_in_this_functional": true, "nearest_atoms_Å": {"Cd": [2.17, 2.17, 2.17, 2.17]}, "guest_off_its_site_Å": 0.01, "largest_move_of_a_host_atom_Å": 0.65, "the_cell's_moment_μB": 0, "highest_filled_orbital": {"eV": 0.21, "percent_on_the_guest": 18}, "lowest_empty_orbital": {"eV": 2.12, "percent_on_the_guest": 4}}}}, "HSE06": {"moments_and_shares": "Hirshfeld's and Voronoi's, in our DFT code", "nearest_atoms_of_the_replaced_atom_Å": {"Cd": [2.81, 2.82, 2.83, 2.83]}, "by_charge": {"+1": {"nearest_atoms_Å": {"Te": [2.15], "Cd": [2.24, 2.25, 2.38]}, "guest_off_its_site_Å": 1.37, "largest_move_of_a_host_atom_Å": 1.27, "the_cell's_moment_μB": 1, "moment_on_the_guest_μB": 0.4, "highest_filled_orbital": {"eV": -0.08, "percent_on_the_guest": 16}, "lowest_empty_orbital": {"eV": 1.12, "percent_on_the_guest": 29}}, "-1": {"nearest_atoms_Å": {"Cd": [2.21, 2.21, 2.28, 2.28]}, "guest_off_its_site_Å": 0.11, "largest_move_of_a_host_atom_Å": 0.65, "the_cell's_moment_μB": 1, "moment_on_the_guest_μB": 0.5, "highest_filled_orbital": {"eV": -0.06, "percent_on_the_guest": 3}, "lowest_empty_orbital": {"eV": 0.92, "percent_on_the_guest": 38}}, "-2": {"nearest_atoms_Å": {"Cd": [2.17, 2.17, 2.17, 2.17]}, "guest_off_its_site_Å": 0.01, "largest_move_of_a_host_atom_Å": 0.65, "the_cell's_moment_μB": 0, "highest_filled_orbital": {"eV": 0.16, "percent_on_the_guest": 19}, "lowest_empty_orbital": {"eV": 2.56, "percent_on_the_guest": 3}}}}, "DD-RSH-CAM": {"moments_and_shares": "Hirshfeld's and Voronoi's, in our DFT code", "nearest_atoms_of_the_replaced_atom_Å": {"Cd": [2.81, 2.82, 2.83, 2.83]}, "by_charge": {"+2": {"nearest_atoms_Å": {"Te": [2.05, 3.43], "Cd": [2.16, 2.25]}, "guest_off_its_site_Å": 2.62, "largest_move_of_a_host_atom_Å": 1.56, "the_cell's_moment_μB": 0, "highest_filled_orbital": {"eV": -0.17, "percent_on_the_guest": 1}, "lowest_empty_orbital": {"eV": 1.44, "percent_on_the_guest": 52}}, "+1": {"nearest_atoms_Å": {"Te": [2.16], "Cd": [2.25, 2.26, 2.39]}, "guest_off_its_site_Å": 1.37, "largest_move_of_a_host_atom_Å": 1.26, "the_cell's_moment_μB": 1, "moment_on_the_guest_μB": 0.44, "highest_filled_orbital": {"eV": -0.04, "percent_on_the_guest": 19}, "lowest_empty_orbital": {"eV": 1.5, "percent_on_the_guest": 29}}, "0": {"nearest_atoms_Å": {"Cd": [2.29, 2.32, 2.49, 2.5]}, "guest_off_its_site_Å": 0.1, "largest_move_of_a_host_atom_Å": 0.52, "the_cell's_moment_μB": 2, "moment_on_the_guest_μB": 1.19, "highest_filled_orbital": {"eV": -0.1, "percent_on_the_guest": 1}, "lowest_empty_orbital": {"eV": 1.21, "percent_on_the_guest": 40}}, "-1": {"nearest_atoms_Å": {"Cd": [2.21, 2.21, 2.29, 2.29]}, "guest_off_its_site_Å": 0.12, "largest_move_of_a_host_atom_Å": 0.65, "the_cell's_moment_μB": 1, "moment_on_the_guest_μB": 0.55, "highest_filled_orbital": {"eV": -0.06, "percent_on_the_guest": 2}, "lowest_empty_orbital": {"eV": 1.37, "percent_on_the_guest": 39}}, "-2": {"no_atom_moved_in_this_functional": true, "nearest_atoms_Å": {"Cd": [2.17, 2.17, 2.17, 2.17]}, "guest_off_its_site_Å": 0.01, "largest_move_of_a_host_atom_Å": 0.65, "the_cell's_moment_μB": 0, "highest_filled_orbital": {"eV": 0.2, "percent_on_the_guest": 24}, "lowest_empty_orbital": {"eV": 2.95, "percent_on_the_guest": 3}}}}}, "structure": {"host": {"relaxed_in": "r²SCAN+rVV10", "relaxed_by": "our DFT code", "cell": {"a": 6.517}, "sites": [["Cd", "4a", 0, 0, 0], ["Te", "4c", 0.25, 0.25, 0.25]], "starting_structure": "a measured one from the Crystallography Open Database"}, "defect_in_r²SCAN+rVV10": {"supercell_vectors_Å": [[9.775, 0.0, -9.775], [0.0, 9.775, -9.775], [9.775, 9.775, 0.0]], "the_16_nearest_atoms_from_the_guest_by_charge_Å": {"+1": [["Te", 1.53, 1.55, 0.01], ["Cd", 0.72, -1.94, 0.85], ["Cd", -1.97, 0.75, 0.78], ["Cd", 0.28, 0.37, -2.32], ["Te", 2.29, -0.98, 3.05], ["Te", -1.04, 2.32, 3.02], ["Cd", 3.91, 0.54, 1.34], ["Cd", 0.47, 3.96, 1.31], ["Te", 2.29, -0.94, -3.81], ["Te", -0.98, 2.38, -3.82], ["Cd", -2.84, -2.79, -2.4], ["Te", 2.3, -4.03, -0.37], ["Te", -4.07, 2.34, -0.36], ["Cd", 0.72, 0.78, 4.61], ["Te", -0.82, -3.93, 2.61], ["Te", -3.99, -0.75, 2.59]], "0": [["Cd", -1.34, -1.15, -1.34], ["Cd", 1.36, -1.11, 1.37], ["Cd", 1.36, 1.21, -1.31], ["Cd", -1.31, 1.21, 1.37], ["Te", -0.04, -3.15, -3.16], ["Te", 0.1, 3.17, -3.14], ["Te", -3.17, -3.15, -0.04], ["Te", -3.14, 3.17, 0.11], ["Te", 3.19, -3.14, 0.09], ["Te", 0.08, -3.14, 3.19], ["Te", 3.18, 3.17, -0.06], ["Te", -0.06, 3.17, 3.18], ["Te", -3.21, -0.01, -3.21], ["Te", 3.25, 0.03, -3.21], ["Te", -3.22, 0.03, 3.25], ["Te", 3.24, -0.02, 3.24]], "-1": [["Cd", -1.28, -1.24, -1.31], ["Cd", 1.27, -1.24, 1.31], ["Cd", 1.17, 1.53, -1.21], ["Cd", -1.17, 1.53, 1.22], ["Te", 3.14, 0.21, -3.12], ["Te", -3.12, 0.21, 3.14], ["Te", -3.2, -3.09, -0.05], ["Te", 3.2, -3.09, 0.06], ["Te", -0.04, -3.1, -3.2], ["Te", 0.05, -3.1, 3.21], ["Te", -3.18, 0.03, -3.17], ["Te", 3.18, 0.03, 3.18], ["Te", 3.18, 3.3, -0.05], ["Te", -3.18, 3.31, 0.05], ["Te", -0.03, 3.32, 3.2], ["Te", 0.04, 3.33, -3.2]], "-2": [["Cd", -1.25, -1.26, -1.26], ["Cd", 1.25, 1.27, -1.25], ["Cd", 1.26, -1.26, 1.25], ["Cd", -1.26, 1.25, 1.25], ["Te", -0.08, 3.16, 3.17], ["Te", 3.18, 3.17, -0.08], ["Te", 3.18, -0.09, 3.17], ["Te", -3.18, 3.17, 0.07], ["Te", 0.08, 3.17, -3.18], ["Te", -3.18, -0.08, -3.18], ["Te", 3.2, 0.04, -3.19], ["Te", -3.19, -3.2, -0.05], ["Te", 0.05, -3.2, 3.19], ["Te", -3.2, 0.04, 3.2], ["Te", -0.04, -3.2, -3.19], ["Te", 3.2, -3.2, 0.05]]}}}, "notes": {"on all the methods": ["Charges from +2 to −2 were calculated, in a supercell of 54 atoms whose images lie 13.8 Å apart. There, at one mean-value k-point, away from Γ, VASP relaxed 60 defect structures with PBEsol, and then, with r²SCAN+rVV10, the best at each charge that the defect held. A relaxation stops, often at its first step in the second functional, once it is predicted to gain under 4 meV more in the first or 8 meV in the second (16 after its first step), and that gain is counted. One that runs out of steps may have up to 50 meV left. The size correction (after Kumagai and Oba) uses a static permittivity of 10.4. Of the structures in PBEsol, 36 began from random distortions, at charges of +2, +1, 0, −1 and −2, and 22 of these came to no usable end. Where PBEsol left other forms near the best there, the lowest few were relaxed in r²SCAN+rVV10 too. Last, six in PBEsol began from the best structure of a nearby charge. That stage, with its finds carried to nearby charges, lowered the first supercell's own state by 0.13 eV at +2.", "Only the nearest neighbours are listed, so longer bonds may be left out.", "Every value leaves out spin–orbit coupling, which in r²SCAN+rVV10 narrows the host's gap by 0.26 eV (22%).", "The host was relaxed with its symmetry kept. On a coarser k-mesh that both codes took, VASP's gap with the supercell's PAW files differs from our DFT code's in HSE06 by −0.092 eV (−5.8%), and in DD-RSH-CAM by −0.060 eV (−3.1%). The conduction-band bottom is set by our DFT code's gap, so depths below it from VASP's cells would change by as much against VASP's own.", "DD-RSH-CAM's share of exact exchange comes from the electronic permittivity in r²SCAN, and wasn't made self-consistent. Fitted to the screening in the random-phase approximation on r²SCAN's bands, its inverse range is 1.14 Å⁻¹.", "The search can still miss a lower structure. In 91 settled defects of a random sample, twelve further random starting structures at each charge that they held lowered the least energy at some Fermi level by over 0.1 eV in 11, in r²SCAN's first supercell. The median of those falls was 0.4 eV (17% of the gap), and the largest 1.9 eV. Counting unstable charges too, 27 of 424 states fell by over 0.1 eV. This record's values include no such further random structures.", "At a charge of +2, the stage with random starts replaced the search's earlier state, for a gain of under 0.5 eV. That earlier state didn't go on to any larger supercell or hybrid, where it could be the lower. ", "These energies rest on one k-point, even in the larger supercell. ", "To scale any error here, 0.1 eV is 6.3% of this crystal's gap in HSE06. The tests and other runs of ours that the methods' notes cite mostly used earlier builds of the programs."], "on r²SCAN+rVV10": ["Aligned by the mean electrostatic potential, HSE06's valence-band top lies 0.25 eV below r²SCAN+rVV10's, and its conduction-band bottom 0.15 eV above r²SCAN+rVV10's, whose gap is 1.18 eV with the supercell's settings. Unless it is said below, a deep level stays put while those edges move, so its depth changes by that edge's shift.", "With r²SCAN+rVV10, VASP also relaxed the states that are stable or nearly so in a larger supercell, of 128 atoms whose images lie 18.4 Å apart, and corrected them likewise. That changed their energies by +0.02 eV at +2, −0.09 eV at +1, −0.08 eV at 0, −0.05 eV at −1, −0.04 eV at −1 with the hole trapped and −0.06 eV at −2. Relaxations with four k-points were also run there, but one of them didn't finish, moved the far atoms too or let a carrier into a band, so these energies are the one k-point's. The results include those changes, while the structures and the relaxation that follows a capture are the first cell's. Any other charge takes the change of the nearest one that was repeated without a trapped carrier. Counting from the valence-band top, the first cell alone gave (+1/−1) at 0.09 eV; (−1/−2) at 0.90 eV.", "At a charge of 0 the hole has a wide orbital made of the band's own states, so that hole's energy is counted from the valence-band top, and moves with it from r²SCAN to HSE06.", "At a charge of −2, it has 4 Cd at 2.17 Å, where Te had 4 Cd at 2.82 Å. At a charge of −1, with one unpaired electron and 49% of the atoms' spin on one C, it has 4 Cd at 2.21 to 2.28 Å, where Te had 4 Cd at 2.82 Å. At a charge of 0, with two unpaired electrons, it has 4 Cd at 2.21 to 2.25 Å, where Te had 4 Cd at 2.82 Å. At a charge of +1, with one unpaired electron and 67% of the atoms' spin on one C and one Te, it has 1 Te at 2.17 Å and 3 Cd at 2.24 to 2.37 Å, where Te had 4 Cd at 2.82 Å (of which 1 Cd is now 4.65 Å away), and lies 1.4 Å off the site, and one Te atom has moved 1.2 Å towards the defect's site.", "At a charge of +2 it or the atoms near it can rearrange, but the best such structure that was found misses being stable by 0.17 eV where it comes nearest: it has 1 Te at 2.07 Å and 2 Cd at 2.13 to 2.21 Å, where Te had 4 Cd at 2.82 Å (of which 2 Cd are now 4.93 to 5.86 Å away), and lies 2.7 Å off the site, and one Cd atom has moved 1.7 Å off its site.", "At a charge of −2 the defect can capture a hole from the valence-band top, which frees 0.88 eV. The atoms then move, by 4.3 amu^½ Å in mass-weighted distance. Any error in HSE06's gap passes into these energies. With the atoms held, the captured hole's level lies near its band as the supercell's own run has that, which needn't be at the edge from which these energies count. So it may be mixed with that band's states, which would weaken the forces, and the relaxation energy, the phonons' energy, the Huang–Rhys factor, the barrier and any emission aren't settled. In our tests of an earlier version of this method in GaN, emission peaks were 0.15 to 0.9 eV too low, or 4 to 26% of its gap. This capture's relaxation rests on one k-point in the first supercell, and has no usable check on more. ", "The level (0/−1) is probably shallow, since nearly all of its depth is the correction for the cell's size. The level (+1/0) lies so near the valence-band top that the charge +1 may not be stable. The charge 0 is stable by only 0.01 eV, which is within this method's error, so it may not be stable at all.", "The chemical potentials rest on energies at 0 K in r²SCAN+rVV10, by our DFT code, of the elements, the host and any competing phases, each relaxed within its symmetry and searched for lower magnetic states in small cells. Those phases were picked from lists of known and predicted crystals by earlier calculations and learned potentials' estimates, so one may have been missed. Unmeasured cells that seem to be only the host with a little of the guest weren't counted."], "on HSE06": ["Our DFT code then relaxed the perfect cell and seven of the defect's structures in HSE06, on the same lattice but without dispersion forces. The perfect cell's atoms hardly moved. The valence-band top is the perfect cell's highest level, moved by HSE06's step from its k-point to the true top, and the gap of 1.6 eV is HSE06's by our DFT code.", "At each structure's end our DFT code searched for a lower electronic state, with the net spin free. The atoms were held in that search, so it can miss a state that is lower only once they have moved. For the states that count it found none more than 0.03 eV lower.", "At a charge of 0 the defect was also relaxed from the structure and spin that it has in DD-RSH-CAM, which gave the state that counts, whose gain on relaxing is from there.", "With r²SCAN+rVV10, VASP also relaxed the states that are stable or nearly so in a larger supercell, of 128 atoms whose images lie 18.4 Å apart, and corrected them likewise. That changed their energies by +0.02 eV at +2, −0.09 eV at +1, −0.08 eV at 0, −0.05 eV at −1 and −0.06 eV at −2. Relaxations with four k-points were also run there, but one of them didn't finish, moved the far atoms too or let a carrier into a band, so these energies are the one k-point's. HSE06 wasn't run in that cell, and its energies at those charges are given the same changes. Any other charge takes the change of the nearest one that was repeated without a trapped carrier. Where its own hole is spread and not trapped, that state takes the change of the one without it.", "As the Fermi level rises through the gap, the defect's charge goes from +1 to −1, then −2. (+1/−1) lies 0.26 eV above the valence-band top and 1.31 eV below the conduction-band bottom. It takes more than one electron at once, but there the charge 0 lies 0.02 eV higher, so near that a negative U isn't shown. (−1/−2) lies 0.80 eV above the valence-band top and 0.77 eV below the conduction-band bottom.", "Counting from the valence-band top, the study from r²SCAN+rVV10's energies, in the same gap, has (+1/0) at 0.10 eV; (0/−1) at 0.12 eV; (−1/−2) at 0.88 eV.", "At a charge of −2, it has 4 Cd at 2.17 Å, where Te had 4 Cd at 2.82 Å. At a charge of −1, with one unpaired electron and 50% of the atoms' spin on one C, it has 4 Cd at 2.21 to 2.28 Å, where Te had 4 Cd at 2.82 Å. At a charge of +1, with one unpaired electron and 64% of the atoms' spin on one C and one Te, it has 1 Te at 2.15 Å and 3 Cd at 2.24 to 2.38 Å, where Te had 4 Cd at 2.82 Å (of which 1 Cd is now 4.66 Å away), and lies 1.4 Å off the site, and one Te atom has moved 1.3 Å towards the defect's site.", "At a charge of +2 it can rearrange, but the best such structure that was found misses being stable by 0.07 eV where it comes nearest: it has 1 Te at 2.06 Å and 2 Cd at 2.13 to 2.22 Å, where Te had 4 Cd at 2.82 Å (of which 2 Cd are now 4.91 to 5.82 Å away), and lies 2.7 Å off the site, and one Cd atom has moved 1.7 Å off its site.", "The defect's own relaxation in HSE06 gained 0.02 eV at +2, 0.02 eV at +1, 0.01 eV at 0, 0.01 eV at −1 and 0.00 eV at −2.", "At a charge of −2 the defect can capture a hole from the valence-band top, which frees 0.80 eV. The atoms then move, by 4.1 amu^½ Å in mass-weighted distance, and give 0.25 eV to phonons, so the emission peaks at 0.55 eV. Of that relaxation, 0.06 eV is the correction for the cell's size, mostly for the ions' polarisation beyond it. The motion and its forces are only those within the cell. The two states' parabolas cross 0.30 eV up, which is the classical barrier to capture without light. Any error in HSE06's gap passes into these energies. With the atoms held, the captured hole's level lies near its band as the supercell's own run has that, which needn't be at the edge from which these energies count. So it may be mixed with that band's states, which would weaken the forces, and the phonons' energy, the Huang–Rhys factor and any emission's width aren't settled. This hybrid's light, as it's calculated here, wasn't checked against measurement. This capture's relaxation rests on one k-point in the first supercell, and has no usable check on more. "], "on DD-RSH-CAM": ["Our DFT code then relaxed the perfect cell and seven of the defect's structures in DD-RSH-CAM, on the same lattice but without dispersion forces. The perfect cell's atoms hardly moved. The valence-band top is the perfect cell's highest level, moved by DD-RSH-CAM's step from its k-point to the true top, and the gap of 2.0 eV is DD-RSH-CAM's by our DFT code. DD-RSH-CAM's share of exact exchange falls from 100% at short range to 13% at long range, which is the inverse of the crystal's electronic permittivity, and is half way between at 0.4 Å.", "At each structure's end our DFT code searched for a lower electronic state, with the net spin free. The atoms were held in that search, so it can miss a state that is lower only once they have moved. For the states that count it found none more than 0.03 eV lower.", "At a charge of 0 the defect was also relaxed from the structure and spin that it has in HSE06, which gave no clearly lower state that it holds tightly.", "With r²SCAN+rVV10, VASP also relaxed the states that are stable or nearly so in a larger supercell, of 128 atoms whose images lie 18.4 Å apart, and corrected them likewise. That changed their energies by +0.02 eV at +2, −0.09 eV at +1, −0.08 eV at 0, −0.05 eV at −1 and −0.06 eV at −2. Relaxations with four k-points were also run there, but one of them didn't finish, moved the far atoms too or let a carrier into a band, so these energies are the one k-point's. DD-RSH-CAM wasn't run in that cell, and its energies at those charges are given the same changes. Any other charge takes the change of the nearest one that was repeated without a trapped carrier. Where its own hole is spread and not trapped, that state takes the change of the one without it.", "As the Fermi level rises through the gap, the defect's charge goes from +2 to +1, then 0, then −1, then −2. (+2/+1) lies 0.03 eV above the valence-band top and 1.93 eV below the conduction-band bottom. (+1/0) lies 0.32 eV above the valence-band top and 1.64 eV below the conduction-band bottom. (0/−1) lies 0.52 eV above the valence-band top and 1.44 eV below the conduction-band bottom. (−1/−2) lies 1.09 eV above the valence-band top and 0.87 eV below the conduction-band bottom.", "Counting from the valence-band top, the study from r²SCAN+rVV10's energies, in HSE06's gap of 1.6 eV, has (+1/0) at 0.10 eV; (0/−1) at 0.12 eV; (−1/−2) at 0.88 eV. That puts (+1/0) 1.47 eV, (0/−1) 1.46 eV and (−1/−2) 0.70 eV below HSE06's conduction-band bottom.", "At a charge of −2, it has 4 Cd at 2.17 Å, where Te had 4 Cd at 2.82 Å. At a charge of −1, with one unpaired electron and 54% of the atoms' spin on one C, it has 4 Cd at 2.21 to 2.29 Å, where Te had 4 Cd at 2.82 Å. At a charge of 0, with two unpaired electrons and 59% of the atoms' spin on one C, it has 4 Cd at 2.29 to 2.50 Å, where Te had 4 Cd at 2.82 Å. At a charge of +1, with one unpaired electron and 66% of the atoms' spin on one C and one Te, it has 1 Te at 2.16 Å and 3 Cd at 2.25 to 2.39 Å, where Te had 4 Cd at 2.82 Å (of which 1 Cd is now 4.64 Å away), and lies 1.4 Å off the site, and one Te atom has moved 1.3 Å towards the defect's site. At a charge of +2, it has 1 Te at 2.05 Å and 2 Cd at 2.16 to 2.25 Å, where Te had 4 Cd at 2.82 Å (of which 2 Cd are now 4.84 to 5.75 Å away), and lies 2.6 Å off the site, and one Cd atom has moved 1.6 Å off its site.", "The defect's own relaxation in DD-RSH-CAM gained 0.04 eV at +2, 0.03 eV at +1, 0.21 eV at 0, 0.01 eV at −1 and 0.00 eV at −2.", "At a charge of −2 the defect can capture a hole from the valence-band top, which frees 1.09 eV. The atoms then move, by 4.4 amu^½ Å in mass-weighted distance, and give 0.30 eV to phonons, so the emission peaks at 0.79 eV. Of that relaxation, 0.06 eV is the correction for the cell's size, mostly for the ions' polarisation beyond it. The motion and its forces are only those within the cell. The two states' parabolas cross 0.51 eV up, which is the classical barrier to capture without light. Any error in DD-RSH-CAM's gap passes into these energies. With the atoms held, the captured hole's level lies near its band as the supercell's own run has that, which needn't be at the edge from which these energies count. So it may be mixed with that band's states, which would weaken the forces, and the phonons' energy, the Huang–Rhys factor and any emission's width aren't settled. This hybrid's light, as it's calculated here, wasn't checked against measurement. This capture's relaxation rests on one k-point in the first supercell, and has no usable check on more. ", "That near the valence-band top, and at so high a charge, (+2/+1) may not lie in the gap at all, given the error of the correction for the cell's size.", "The charge 0 is stable by only 0.10 eV, which is within this method's error, so it may not be stable at all.", "At a charge of +2 it has moved so far that it is really an interstitial beside a vacancy."]}, "run_times": ["HSE06 single point, with a search for lower states, in our DFT code, 2 runs (54 atoms): 732 to 761 s each on 8 vCPUs (AMD EPYC, Intel Xeon).", "HSE06 relaxation, with a search for lower states, in our DFT code, 9 runs (54 atoms): 319 to 2,026 s each on 8 vCPUs (AMD EPYC, Intel Xeon).", "HSE06 band edges of the host in our DFT code (2 atoms): 11 s on 16 vCPUs (AMD EPYC).", "DD-RSH-CAM single point, with a search for lower states, in our DFT code, 2 runs (54 atoms): 797 to 1,042 s each on 8 vCPUs (AMD EPYC).", "DD-RSH-CAM relaxation, with a search for lower states, in our DFT code, 9 runs (54 atoms): 564 to 3,879 s each on 8 vCPUs (AMD EPYC, Intel Xeon).", "DD-RSH-CAM band edges of the host in our DFT code (2 atoms): 12 s on 16 vCPUs (AMD EPYC).", "HSE06 single point of a reference in our DFT code, 2 runs (3 to 4 atoms): 16 to 32 s each on 8 vCPUs (AMD EPYC).", "r²SCAN+rVV10 single point, with a search for lower states, in our DFT code, 5 runs (54 atoms): 69 to 345 s each on 8 vCPUs (AMD EPYC, Intel Xeon).", "r²SCAN+rVV10 single point of a reference in our DFT code, 2 runs (3 to 4 atoms): 4 to 12 s each on 8 vCPUs (AMD EPYC).", "G₀W₀ of the host in our DFT code (2 atoms): 11 s on 16 vCPUs (AMD EPYC).", "G₀W₀ of a doped supercell in our DFT code (54 atoms): 427 s on 16 vCPUs (Intel Xeon)."]}